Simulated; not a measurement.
{"formula": "Na2Sc2TcO6", "space_group": "C2/m", "property": "magnetic ground state among collinear orders", "method": {"name": "r²SCAN", "program": "dft", "known_error": "On insulators without a U in our tests, it told rightly whether a magnet has a net moment or is an antiferromagnet in 124 of 135, missed measured ordered moments by 0.4 μB on average, and gave an order to 9 of 22 that really have none. Its competing phases and elements may have used any of our builds. Put on one zero, their energies agreed within 0.13 meV per atom in nine of ten, but about one magnetic run in fifty ended in another state."}, "notes": ["The moments are spins alone, and a site's is that within a sphere whose radius is about 0.4 of its atom's shortest bond. That holds only a third to three quarters of a 4d or 5d ion's spin.", "A label such as O1 counts that element's sites, in the structure's order."], "caution": "Some of these results are doubtful; see the notes after them.", "values": {"magnetic_order": "antiferromagnetic", "kind_of_order_is_decided_in_this_method": true, "net_moment_μB_per_formula_unit": 0.0, "site_moments_μB": {"Tc": [1.72, -1.72], "O1": [0.08, -0.08], "O2": [0.07, -0.07]}, "list_of_orders": [{"order": "the ground state's order (spins opposed in none of the Tc–Tc pairs at 5.38 Å and all at 5.75 Å)", "energy_meV_per_magnetic_atom": -0.6}, {"order": "parallel spins", "energy_meV_per_magnetic_atom": 0}, {"order": "spins opposed in all of the Tc–Tc pairs at 5.38 Å and all at 5.75 Å", "energy_meV_per_magnetic_atom": 0.1}, {"order": "spins opposed in all of the Tc–Tc pairs at 5.38 Å and none at 5.75 Å", "energy_meV_per_magnetic_atom": 0.3}]}, "structure": {"cell": {"a": 5.413, "b": 9.305, "c": 5.752, "beta": 107.73}, "sites": [["Na", "4g", 0, 0.1654, 0], ["Sc", "4h", 0, 0.3353, 0.5], ["Tc", "2c", 0, 0, 0.5], ["O", "4i", 0.2542, 0, 0.3046], ["O", "8j", 0.2212, 0.165, 0.6945]], "relaxed_in": "r²SCAN", "starting_structure": "a calculated one from the Alexandria database"}, "ground_state": {"method": "r²SCAN", "program": "dft", "energy_above_hull_meV_per_atom": 37}, "notes_on_the_results": {"notes": ["By their coarse meshes of k-points, the list's energies can be several meV off.", "Spins are parallel out to 5.41 Å, and opposed in all of the Tc–Tc pairs at 5.75 Å and in all at 6.59 Å. The spins form alternating (001) layers, 5.5 Å apart.", "This is the lowest state found from seven collinear starts. The list's distances and energies, per Tc, are from rougher runs with fewer k-points, on the structure relaxed from parallel spins. With the full k-points, and relaxed only where that promised a gain, this state lies 0.6 meV per Tc below parallel spins. Relaxing this order promised next to no gain, so its structure is the one to which the parallel start relaxed. The list leaves out further states, from +0.6 up.", "Without a U, the gap in r²SCAN of a compound with moments on an open d shell can be several times too narrow."]}}